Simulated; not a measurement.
{"formula": "CdTcCl6", "space_group": "P-31m", "property": "effective masses", "method": {"name": "r²SCAN+rVV10 without spin–orbit coupling or phonons, as the bare bands' conductivity masses, averaged over each edge's carriers at 300 K", "program": "The DFT code and BoltzTraP2 26.3.1"}, "notes": ["A carrier's mass is the harmonic mean over directions.", "The distance to the next band is the least at one k-point, among the states within 0.1 eV of the edge.", "The masses are averaged over magnetic domains.", "The moments are held in their order, which a real crystal may have lost at 300 K. Another order, even of nearly the same energy, can halve or double a heavy mass.", "The remaining notes are on the crystal's structure and ground state.", "Without a U, the gap in r²SCAN+rVV10 of a compound with moments on an open d shell can be several times too narrow.", "r²SCAN+rVV10 can choose the wrong magnetic order, or give one to a crystal that really has none."], "caution": "Some of these results are doubtful; see the notes after them.", "structure": {"cell": {"a": 6.15, "c": 6.42}, "sites": [["Cd", "1a", 0, 0, 0], ["Tc", "1b", 0, 0, 0.5], ["Cl", "6k", 0.311, 0, 0.2814]], "relaxed_in": "r²SCAN+rVV10", "starting_structure": "a calculated one from the Alexandria database"}, "values": {"electron_mass_mₑ": 23, "electron_masses_by_direction_mₑ": {"in the ab plane": 27, "along c": 17}, "electron_density_of_states_mass_mₑ": 8.7, "effective_density_of_conduction_states_at_300_K_per_cm3": 6.4e+20, "distance_to_the_next_conduction_band_of_its_spin_eV": 0.1, "hole_mass_mₑ": 4.6, "hole_masses_by_direction_mₑ": {"in the ab plane": 4.5, "along c": 4.9}, "hole_density_of_states_mass_mₑ": 4.3, "effective_density_of_valence_states_at_300_K_per_cm3": 2.2e+20, "distance_to_the_next_valence_band_of_its_spin_eV": 0.01}, "ground_state": {"method": "r²SCAN+rVV10", "program": "dft", "energy_above_hull_meV_per_atom": 43, "magnetic_order": "antiferromagnetic"}, "notes_on_the_results": {"notes": ["The magnetic cell is twice as large as the crystal's primitive cell. That folds the bands, so the next band can be the same one, brought from another wavevector.", "The remaining notes are on the crystal's structure and ground state.", "The crystal's relaxation began in space group C2/m with 8 atoms in the primitive cell, and ended within 0.03 Å of the higher symmetry of space group P-31m."], "on_the_method": {"known_error": "We have no test on magnets or on bands as narrow as its electrons' and holes', whose masses depend strongly on the functional, and whose real carriers often hop as small polarons."}}, "run_times": {"this_property": ["r²SCAN+rVV10 single point with band energies, 5 runs (16 atoms, 96 k-points, spin-polarised): from 33 s (bands at 44 k-points) to 93 s (bands at 320 k-points) on 16 vCPUs (Intel Xeon), summing to 5.0 min.", "BoltzTraP2, band interpolation and Boltzmann transport (16 atoms, 12 bands, 346 irreducible k-points): 8 s on 4 vCPUs (AMD EPYC).", "Together these used 80 vCPU-minutes."]}}